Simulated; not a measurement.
{"formula": "SrPt3Al2", "space_group": "P6/mmm", "property": "orbital make-up of the electronic states", "method": {"name": "r²SCAN, with Löwdin's projections of the states", "program": "our DFT code", "known_error": "In our tests on 61 crystals, our DFT code and VASP agreed within 0.05 eV on a centre and 1 point on a share nine times in ten, but another choice of orbitals often changes a share by 10 to 60% of itself, and typically moves a centre by 0.1 eV, or by 0.3 for an early metal's d and 0.7 for a metal's p."}, "notes": ["Our DFT code projects the states on free atoms' orbitals, made orthogonal by Löwdin's method, and our own script averages over energy, so counts and shares are approximate.", "A shell's centre is the mean energy of the middle 80% of its filled states, over all its element's atoms, and its marks are the means around their 10% and 90% points. Its count includes its share of the bonds, so a formally empty shell has one too.", "Energies are from the Fermi level, and states are counted down to −12 eV, or −17 for Al 3p. A shell may have gaps between its marks, so its centre is a mean and needn't be a level. Weight in a distant band can pull a mark far out, and the centre too.", "Densities of states are of both spins, and are converged to about 5%, except beside narrow peaks and in dips. Those at the Fermi level are averaged over about 0.1 eV, so beside a steep edge they take in its tail.", "The rest of the states lies in shells that aren't named, such as most elements' outer s, or in no orbital, as between the atoms. Most metals' empty p shells aren't projected on, so their neighbours' counts and shares take in part of that weight.", "The empty d shell of Sr is projected on for the shares, and not for the counts.", "The d shell of Sr is wide enough to take in part of the neighbours' states, so its weight at the Fermi level can be too high.", "These states are calculated without spin–orbit coupling, which would split Pt 5d."], "values": {"filled_shells": {"Pt 5d": {"electrons_per_atom": 9.1, "centre_eV": -3.8, "lower_mark_eV": -5.9, "upper_mark_eV": -2.1}, "Al 3p": {"electrons_per_atom": 2.3, "centre_eV": -3.91, "lower_mark_eV": -7.3, "upper_mark_eV": -0.6}}, "states_at_the_fermi_level_per_eV_per_atom": 0.22, "mean_states_per_eV_per_atom_in_ranges_from_the_fermi_level": {"−1.5 to 0 eV": 0.36, "−0.3 to 0 eV": 0.27, "0 to 0.3 eV": 0.26, "0 to 1.5 eV": 0.36}, "shares_at_the_fermi_level_percent": {"Al 3p": 34, "Pt 5d": 26, "Sr 4d": 15, "the rest": 26}, "states_at_the_fermi_level_per_eV_per_atom_of_its_element": {"Sr 4d": 0.2, "Pt 5d": 0.11, "Al 3p": 0.23}}, "structure": {"cell": {"a": 5.69, "c": 3.902}, "sites": [["Sr", "1a", 0, 0, 0], ["Pt", "3g", 0.5, 0, 0.5], ["Al", "2c", "1/3", "2/3", 0]], "relaxed_in": "r²SCAN", "starting_structure": "a measured one from the Crystallography Open Database"}, "ground_state": {"method": "r²SCAN", "program": "our DFT code", "energy_above_hull_meV_per_atom": 0, "magnetic_order": "none"}, "notes_on_the_results": {"notes": ["Within 1.5 eV of the Fermi level the density of states, per eV and atom and averaged over about 0.1 eV, is highest (0.47) at +0.90 eV. Within 1.5 eV of the Fermi level it is lowest (0.22) at +0.05 eV."]}, "run_times": {"this_property": ["Our DFT code, r²SCAN single point with density of states, 2 runs (6 atoms, 441 k-points, 2,873-point k-mesh for the density of states): 17 s each on 4 vCPUs (AMD EPYC).", "Of these, the runs added for the analysis of the shells used 68 vCPU-seconds.", "Of these, the runs added for the analysis of the Fermi level used 68 vCPU-seconds."]}}